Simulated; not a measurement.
{"series": "Bi on Ti's site in different crystals", "what_changes": "the host, in order of its band gap", "about": "These values are gathered from the members' own records, and the series may have further members that aren't given here. A pair of members is compared in the methods that have both. The methods disagree on it if two put it in opposite orders, each by more than any stated margin, and it's otherwise too close to tell if one is within that margin. Signs are counted likewise. A percentage is null where the mean size is within the margin. Agreement between methods doesn't show that they're right.", "quantities": [{"quantity": "the donor level, at which it stops being positive, in eV below the conduction-band bottom", "methods_and_checks": ["Each member is one guest atom in a supercell at one k-point, corrected for the cell's size, and usually by a larger cell in r²SCAN, which in narrow gaps has four. With VASP its structures were searched for in PBEsol and relaxed in r²SCAN, with rVV10 where that is named. The hybrids HSE06 and DD-RSH-CAM, in our DFT code, start mainly from those and from each other's, and r²SCAN's levels are set against HSE06's band edges, so the three aren't independent. Spin–orbit coupling is left out. Where an element has several sites, members may be on different ones. A value that isn't settled is left out, and the members' own records have further doubts. On 104 measured levels r²SCAN was 14% of the gap off on average, which passed our mark. It missed on 3d metals on a site and in Ge. On 105 measured levels HSE06 was 13% of the gap off on average, which passed our mark. It missed on 3d metals on a site, on interstitials and in Ge. On 98 measured levels DD-RSH-CAM was 16% of the gap off on average, which passed our mark. It missed on 3d metals on a site, on interstitials, in Ge, on single acceptors, on interstitial hydrogen and on 3d metals. The tests of the method as it's run here weren't blind: the calculation, and our rules for which values count, were refined after results on those cases had been seen, though nothing was fitted to them. In earlier blind tests against measurement, all three passed our mark on hydrogen and missed it on single donors, and r²SCAN passed it on 3d metals and missed it on single acceptors. A level in the gap is never negative, so the tally of signs says nothing here."], "members": [{"member": "PbTiO3 (P4mm)", "note": "It is (+1/−1) in each method.", "r²SCAN": 2.21, "HSE06": 2.17, "DD-RSH-CAM": 2.67}, {"member": "TiO2 (P4_2/mnm)", "note": "It is (+1/−1) in each method.", "r²SCAN": 1.57, "HSE06": 1.44, "DD-RSH-CAM": 1.75}, {"member": "BaTiO3 (P4mm)", "note": "It is (+1/−1) in each method. The host is probably unstable at 0 K.", "r²SCAN": 1.44, "HSE06": 1.52, "DD-RSH-CAM": 1.98}, {"member": "TiO2 (I4_1/amd)", "note": "It is (+1/−1) in each method.", "r²SCAN": 1.18, "HSE06": 1.05, "DD-RSH-CAM": 1.45}, {"member": "BaTiO3 (R3m)", "note": "It is (+1/−1) in each method.", "r²SCAN": 1.89, "HSE06": 2.05, "DD-RSH-CAM": 2.55}, {"member": "Pb2ZrTiO6 (R3m)", "note": "It is (+1/−1) in each method.", "r²SCAN": 2.25, "HSE06": 2.15, "DD-RSH-CAM": 2.35}], "agreement": {"margin": 0.05, "all methods": {"on_each_member's_sign": {"agree": 6, "disagree": 0}, "on_each_pair's_order": {"agree": 12, "disagree": 2, "too_close_to_tell": 1}}, "HSE06 against r²SCAN": {"on_each_member's_sign": {"agree": 6, "disagree": 0}, "on_each_pair's_order": {"agree": 13, "disagree": 1, "too_close_to_tell": 1}, "mean_difference": -0.0267, "mean_absolute_difference_as_percent_of_the_mean_size": 6.1, "mean_absolute_difference_in_changes_between_members_as_percent_of_their_mean_size": 26.8}, "DD-RSH-CAM against r²SCAN": {"on_each_member's_sign": {"agree": 6, "disagree": 0}, "on_each_pair's_order": {"agree": 12, "disagree": 2, "too_close_to_tell": 1}, "mean_difference": 0.368, "mean_absolute_difference_as_percent_of_the_mean_size": 21.0, "mean_absolute_difference_in_changes_between_members_as_percent_of_their_mean_size": 51.0}}}, {"quantity": "the acceptor level, at which it turns negative, in eV above the valence-band top", "methods_and_checks": ["Each member is one guest atom in a supercell at one k-point, corrected for the cell's size, and usually by a larger cell in r²SCAN, which in narrow gaps has four. With VASP its structures were searched for in PBEsol and relaxed in r²SCAN, with rVV10 where that is named. The hybrids HSE06 and DD-RSH-CAM, in our DFT code, start mainly from those and from each other's, and r²SCAN's levels are set against HSE06's band edges, so the three aren't independent. Spin–orbit coupling is left out. Where an element has several sites, members may be on different ones. A value that isn't settled is left out, and the members' own records have further doubts. On 104 measured levels r²SCAN was 14% of the gap off on average, which passed our mark. It missed on 3d metals on a site and in Ge. On 105 measured levels HSE06 was 13% of the gap off on average, which passed our mark. It missed on 3d metals on a site, on interstitials and in Ge. On 98 measured levels DD-RSH-CAM was 16% of the gap off on average, which passed our mark. It missed on 3d metals on a site, on interstitials, in Ge, on single acceptors, on interstitial hydrogen and on 3d metals. The tests of the method as it's run here weren't blind: the calculation, and our rules for which values count, were refined after results on those cases had been seen, though nothing was fitted to them. In earlier blind tests against measurement, all three passed our mark on hydrogen and missed it on single donors, and r²SCAN passed it on 3d metals and missed it on single acceptors. A level in the gap is never negative, so the tally of signs says nothing here."], "members": [{"member": "PbTiO3 (P4mm)", "note": "It is (+1/−1) in each method.", "r²SCAN": 0.84, "HSE06": 0.95, "DD-RSH-CAM": 1.19}, {"member": "TiO2 (P4_2/mnm)", "note": "It is (+1/−1) in each method.", "r²SCAN": 1.81, "HSE06": 1.98, "DD-RSH-CAM": 2.36}, {"member": "BaTiO3 (P4mm)", "note": "It is (+1/−1) in each method. The host is probably unstable at 0 K.", "r²SCAN": 1.87, "HSE06": 1.83, "DD-RSH-CAM": 2.33}, {"member": "TiO2 (I4_1/amd)", "note": "It is (+1/−1) in each method.", "r²SCAN": 2.45, "HSE06": 2.62, "DD-RSH-CAM": 3.21}, {"member": "BaTiO3 (R3m)", "note": "It is (+1/−1) in each method.", "r²SCAN": 2.07, "HSE06": 2.11, "DD-RSH-CAM": 2.64}, {"member": "Pb2ZrTiO6 (R3m)", "note": "It is (+1/−1) in each method.", "r²SCAN": 1.63, "HSE06": 1.77, "DD-RSH-CAM": 2.07}], "agreement": {"margin": 0.05, "all methods": {"on_each_member's_sign": {"agree": 6, "disagree": 0}, "on_each_pair's_order": {"agree": 14, "disagree": 1}}, "HSE06 against r²SCAN": {"on_each_member's_sign": {"agree": 6, "disagree": 0}, "on_each_pair's_order": {"agree": 14, "disagree": 1}, "mean_difference": 0.0983, "mean_absolute_difference_as_percent_of_the_mean_size": 6.3, "mean_absolute_difference_in_changes_between_members_as_percent_of_their_mean_size": 15.6}, "DD-RSH-CAM against r²SCAN": {"on_each_member's_sign": {"agree": 6, "disagree": 0}, "on_each_pair's_order": {"agree": 14, "disagree": 0, "too_close_to_tell": 1}, "mean_difference": 0.522, "mean_absolute_difference_as_percent_of_the_mean_size": 29.3, "mean_absolute_difference_in_changes_between_members_as_percent_of_their_mean_size": 26.8}}}, {"quantity": "formation energy from the elements at 0 K, with the Fermi level in mid-gap, in eV", "methods_and_checks": ["The guest comes from its element at 0 K, and any atom that it replaces returns to its own, so no compound limits their chemical potentials. The Fermi level is in the middle of HSE06's gap, and each method has its own lowest charge there. The elements have r²SCAN's structures and magnetic orders in each method, but for weak moments and moves worth under 0.05 eV, and any change that r²SCAN found in a larger supercell is added in each. Unless it's noted otherwise, the r²SCAN and rev-vdW-DF2 values are VASP's, shifted by our DFT code's difference from it on single points in r²SCAN. The HSE06 value comes from the same code and supercells as its levels, with no dispersion forces. The rev-vdW-DF2 value comes from single points in VASP on r²SCAN's structures and spins, at each charge within 0.5 eV of the lowest in r²SCAN. HSE06's and rev-vdW-DF2's formation energies haven't been checked against measurements."], "members": [{"member": "PbTiO3 (P4mm)", "note": "HSE06's value rests on elemental Ti, and a hybrid is poorly suited to a metal with partly filled d bands.", "r²SCAN": 7.41, "HSE06": 7.61, "rev-vdW-DF2": 6.93}, {"member": "TiO2 (P4_2/mnm)", "note": "The charge in mid-gap is +1 in r²SCAN, +1 in HSE06, −1 in rev-vdW-DF2. HSE06's value rests on elemental Ti, and a hybrid is poorly suited to a metal with partly filled d bands.", "r²SCAN": 7.67, "HSE06": 7.66, "rev-vdW-DF2": 7.38}, {"member": "BaTiO3 (P4mm)", "note": "HSE06's value rests on elemental Ti, and a hybrid is poorly suited to a metal with partly filled d bands. The host is probably unstable at 0 K.", "r²SCAN": 7.74, "HSE06": 7.91, "rev-vdW-DF2": 7.64}, {"member": "SrTiO3 (Pm-3m)", "note": "HSE06's value rests on elemental Ti, and a hybrid is poorly suited to a metal with partly filled d bands. The host is probably unstable at 0 K.", "r²SCAN": 8.14, "HSE06": 8.21, "rev-vdW-DF2": 8.02}, {"member": "TiO2 (I4_1/amd)", "note": "HSE06's value rests on elemental Ti, and a hybrid is poorly suited to a metal with partly filled d bands.", "r²SCAN": 7.6, "HSE06": 7.58, "rev-vdW-DF2": 7.46}, {"member": "BaTiO3 (R3m)", "note": "The charge in mid-gap is +1 in r²SCAN, +1 in HSE06, −1 in rev-vdW-DF2. HSE06's value rests on elemental Ti, and a hybrid is poorly suited to a metal with partly filled d bands.", "r²SCAN": 7.78, "HSE06": 8.04, "rev-vdW-DF2": 7.58}, {"member": "Pb2ZrTiO6 (R3m)", "note": "HSE06's value rests on elemental Ti, and a hybrid is poorly suited to a metal with partly filled d bands.", "r²SCAN": 7.67, "HSE06": 7.82, "rev-vdW-DF2": 7.0}], "agreement": {"margin": 0.1, "all methods": {"on_each_member's_sign": {"agree": 7, "disagree": 0}, "on_each_pair's_order": {"agree": 12, "disagree": 2, "too_close_to_tell": 7}}, "HSE06 against r²SCAN": {"on_each_member's_sign": {"agree": 7, "disagree": 0}, "on_each_pair's_order": {"agree": 13, "disagree": 0, "too_close_to_tell": 8}, "mean_difference": 0.117, "mean_absolute_difference_as_percent_of_the_mean_size": 1.6, "mean_absolute_difference_in_changes_between_members_as_percent_of_their_mean_size": 51.9}, "rev-vdW-DF2 against r²SCAN": {"on_each_member's_sign": {"agree": 7, "disagree": 0}, "on_each_pair's_order": {"agree": 14, "disagree": 0, "too_close_to_tell": 7}, "mean_difference": -0.286, "mean_absolute_difference_as_percent_of_the_mean_size": 3.7, "mean_absolute_difference_in_changes_between_members_as_percent_of_their_mean_size": 98.5}}}]}